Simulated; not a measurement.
{"formula": "CuAu6Sb", "space_group": "P4/mmm", "property": "Bader charges", "method": {"name": "r²SCAN, with Bader's analysis of the density", "program": "our DFT code", "known_error": "In our tests on over 100 crystals, our DFT code's and VASP's mean charges of an element differed by 0.01 e in the median, and by about 0.3 e at most, in perchlorates, where our DFT code's match a calculation with all the electrons."}, "notes": ["Sites are numbered by element in the order of the structure's list, and are given only where an element's atoms differ by 0.05 e or more.", "A Bader charge is not an oxidation state: in a salt it's usually smaller, and in an alloy it also counts how the atoms share the space.", "Our own script averages the atoms' charges, and gives any maximum of the density on a bond between two like atoms of a non-metal or metalloid to those atoms.", "Electrons between the atoms, as in an electride, count as an atom's unless the density has a maximum there.", "The values leave out spin–orbit coupling."], "structure": {"cell": {"a": 4.061, "c": 8.677}, "sites": [["Cu", "1a", 0, 0, 0], ["Au", "1c", 0.5, 0.5, 0], ["Au", "1d", 0.5, 0.5, 0.5], ["Au", "4i", 0, 0.5, 0.2278], ["Sb", "1b", 0, 0, 0.5]], "relaxed_in": "r²SCAN", "starting_structure": "a calculated one from the Alexandria database"}, "values": {"mean_charges_e": {"Cu": 0.45, "Au": -0.17, "Sb": 0.56}, "charges_of_unlike_sites_e": {"Au1": -0.11, "Au2": -0.28, "Au3": -0.16}, "mean_basin_volumes_Å3": {"Cu": 11.5, "Au": 18.7, "Sb": 19.5}}, "ground_state": {"method": "r²SCAN", "program": "our DFT code", "energy_above_hull_meV_per_atom": 93, "magnetic_order": "none"}, "run_times": {"this_property": ["Our DFT code, r²SCAN single point with Bader charges (8 atoms, 576 k-points): 24 s on 4 vCPUs (AMD EPYC)."]}}